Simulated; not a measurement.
{"formula": "Y3Mg2VS8", "space_group": "R-3m", "property": "magnetic ordering temperature, exchange couplings and magnons", "method": {"name": "r²SCAN fit to collinear orders' energies, with a classical Monte Carlo", "program": "The DFT code and UppASD 6.0.2", "known_error": "On insulators in our tests, it came within a quarter of the measured ordering temperature for 8 of 17, and was mostly too high."}, "notes": ["These values belong to the calculated collinear order, which may well not be the real one, and another order would have others.", "The couplings are from the energies of collinear orders, with the relaxed crystal held. 6 runs were made, in cells of up to 28 atoms. The k-meshes have 32 to 36 points. The order's distortion, which is averaged out of the structure, is left out of these runs too. It lowers the calculated order, so the model can understate that order's stability and its ordering temperature.", "The Curie–Weiss temperature is much rougher than an ordering temperature, and can have the wrong sign where couplings compete.", "With the same couplings, quantum spins S would have mean-field and Curie–Weiss temperatures (S + 1)/S times as large as these classical ones.", "The remaining notes are on the crystal's structure and ground state.", "r²SCAN can choose the wrong magnetic order, or give one to a crystal that really has none."], "caution": "Some of these results are doubtful; see the notes after them.", "structure": {"cell": {"a": 7.77, "c": 18.723}, "sites": [["Y", "9d", 0.5, 0, 0.5], ["Mg", "6c", 0, 0, 0.3749], ["V", "3a", 0, 0, 0], ["S", "6c", 0, 0, 0.2457], ["S", "18h", 0.1541, 0.8459, 0.0778]], "relaxed_in": "r²SCAN", "starting_structure": "a calculated one from the Materials Project"}, "values": {"neel_temperature_K": null}, "ground_state": {"method": "r²SCAN", "program": "dft", "energy_above_hull_meV_per_atom": 58, "magnetic_order": "antiferromagnetic"}, "notes_on_the_results": {"notes": ["Those differ slightly, which adds to the error of any difference between the runs, and can by itself fail a check.", "The fit is too poor for any of the figures below to be given as a value. Such a misfit comes from couplings of more than two spins, from orbitals that are filled differently in different orders, or from longer couplings than could be fitted.", "They are fitted to E = −Σ J e·e over pairs of unit vectors, so a positive J favours parallel spins. There are 2 couplings, out to 7.8 Å, which take in those of longer bonds. Of the couplings, 1 is too small to tell from none, and taken as none. The fit misses the energies by 9.6 meV per spin, where those energies span 32 meV per spin. The spins are V 2.0 μB, by the orders' net moments.", "The chief couplings in meV, each with the first atom's number of such neighbours and how their spins lie: V–V +3.48 (6 at 7.69 Å, 67% opposed).", "All of one atom's couplings add up to: V −6.95 meV. In such a sum each counts as positive where it favours this order. In the model, parallel spins lie 14 meV per spin below this order, with the structure held.", "Cooled in UppASD, the model ends in another collinear order, 14 meV per spin below this order. In that state the V–V pairs at 7.69 Å that are opposed in this order have a mean cosine of +1.00. The gain is under twice what the fit misses its own energies by, so it doesn't show which state is really lower.", "In a classical Monte Carlo (UppASD) the cooled state orders at 58 K, against 81 K in mean field. That state isn't the collinear order that was calculated. The Curie–Weiss temperature is +81 K for these classical spins.", "The remaining notes are on the crystal's structure and ground state.", "In its magnetic order, a distortion strains the crystal by up to 0.3% and shifts atoms by up to 0.02 Å, which is averaged out in the structure that is given.", "Without a U, the gap in r²SCAN of a compound with moments on an open d shell can be several times too narrow."]}, "run_times": {"this_property": ["r²SCAN single point, 4 runs (28 atoms, spin-polarised): from 18 s (32 k-points) to 29 s (36 k-points) on 16 vCPUs (AMD EPYC), summing to 91 s.", "r²SCAN single point, 2 runs (28 atoms, 32 k-points, spin-polarised): 20 to 27 s each on 16 vCPUs (AMD EPYC).", "UppASD, classical Heisenberg Monte Carlo temperature scan with the model's ground state (2 spins and 6 couplings per cell, supercells of some thousands of spins): 34 s on 16 vCPUs (AMD EPYC).", "Together these used 46 vCPU-minutes."]}}